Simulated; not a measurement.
{"formula": "Gd3YO6", "space_group": "R-3", "property": "lattice thermal conductivity", "of": {"temperature_K": 600}, "method": {"name": "the phonons' Boltzmann equation with three-phonon, four-phonon and isotope scattering but none by spins, and wave-like tunnelling between branches, on forces from r²SCAN", "program": "The DFT code, phono3py 4.13 and FourPhonon 1.3, with our own scripts for the force constants", "known_error": "In our test of r²SCAN near 300 K on 44 crystals that are bonded in three dimensions, it lay typically 13% above single crystals' measured values and 50% above polycrystals', and one in ten was off by a factor of 2. None of those was a metal or a magnet, or held hydrogen."}, "notes": ["Gd and Y are ordered here on sites with like surroundings, over which a real sample may mix them at random. The conductivity is the ordered model's. Scattering by disorder is left out, so the disordered alloy's may be several times lower, above all where it mixes unlike masses.", "The conductivity is a mean over directions, for the perfect lattice as it is at 0 K, whether or not that survives to this temperature.", "The force constants were fitted to the forces in 70 randomly displaced supercells, with Born charges found by perturbation theory with PBEsol, on the crystal as relaxed in that.", "The forces are those of the antiferromagnetic state that was calculated, at 0 K. Heat that the spins carry is left out, and so is their scattering of phonons. That scattering would lower the lattice's part, above all where the spins are disordered. In our test at 300 K, MnF₂, MnO and MnTe, and NiO and Fe₂O₃ with a U, came out at 0.7 to 1.4 times their measured conductivities, but Cr₂O₃ at 3.4 times.", "The strongest bonds set the cubic forces' share, which says little of a loosely held atom.", "The carriers' medians are weighted by the heat that each mode carries, and that of the free path needn't be the product of the other two. These medians follow whichever modes still carry the heat, so more scattering can raise them.", "Branches are counted from the lowest at each wavevector.", "The phonons' mesh has 375 wavevectors, and a listed mode's share of the heat is that of all its equivalent wavevectors together. The modes nearest Γ also stand for the longer waves that the mesh misses, so their shares, and those of the lowest frequencies, depend on the mesh.", "Tunnelling between branches is in the conductivity, and is left out of the shares of the heat and of the medians.", "The grains' walls are taken to scatter every phonon. The values by axis within one grain have the bulk crystal's tunnelling.", "An element's sites are numbered in the order in which the structure lists them.", "The heat capacity and the diffusivity too are the vibrations' alone.", "Wavevectors q are in the reciprocal axes of the conventional cell.", "The remaining notes are on the crystal's structure and ground state.", "The gap in r²SCAN is typically 20 to 30% too narrow, by our tests.", "r²SCAN can choose the wrong magnetic order, or give one to a crystal that really has none."], "structure": {"cell": {"a": 9.727, "c": 11.405}, "sites": [["Gd", "18f", 0.0386, 0.2658, 0.2096], ["Y", "3a", 0, 0, 0], ["Y", "3b", 0, 0, 0.5], ["O", "18f", 0.0279, 0.1868, 0.8719], ["O", "18f", 0.0269, 0.2168, 0.4036]], "relaxed_in": "r²SCAN", "starting_structure": "a calculated one from the Materials Project"}, "values": {"conductivity_W_per_m_K": 4.9, "conductivity_by_axis_W_per_m_K": {"a": 5.1, "b": 5.1, "c": 4.6}, "isotopically_pure_conductivity_W_per_m_K": 4.9, "conductivity_in_100_nm_grains_W_per_m_K": 3.2, "conductivity_by_axis_within_one_100_nm_grain_W_per_m_K": {"a": 3.3, "b": 3.3, "c": 3.0}, "frequency_below_which_heat_is_carried_in_100_nm_grains_cm-1": {"50%": 63, "90%": 141}, "percent_of_heat_by_the_lowest_three_branches_in_100_nm_grains": 69, "lattice_thermal_diffusivity_mm2_per_s": 1.9, "isochoric_heat_capacity_MJ_per_m3_K": 2.53, "heat_carriers": {"median_free_path_nm": 49, "median_speed_km_per_s": 2.7, "median_lifetime_ps": 17, "percent_of_heat_capacity_that_carries_half_the_heat": 0.52}, "frequency_below_which_heat_is_carried_cm-1": {"50%": 51, "90%": 114}, "percent_of_heat_by_frequency_cm-1": {"0 to 20": 5, "20 to 40": 28, "40 to 60": 32, "60 to 80": 14, "80 to 100": 8, "100 to 120": 3, "120 to 140": 3, "140 to 160": 2, "over 160": 4}, "percent_of_heat_by_branch": {"1": 28, "2": 30, "3": 22, "4": 4, "5": 3, "6": 1, "7 to 60": 12}, "modes_that_carry_the_most_heat": [{"branch": 3, "at": "q = (1/5, 0, 0)", "equivalent_wavevectors": 6, "frequency_cm-1": 45, "speed_km_per_s": 5.5, "lifetime_ps": 22, "percent_of_heat": 6.3}, {"branch": 2, "at": "q = (1/5, 0, 0)", "equivalent_wavevectors": 6, "frequency_cm-1": 25, "speed_km_per_s": 3.1, "lifetime_ps": 58, "percent_of_heat": 5.5}, {"branch": 1, "at": "q = (1/5, 0, 0)", "equivalent_wavevectors": 6, "frequency_cm-1": 22, "speed_km_per_s": 2.7, "lifetime_ps": 72, "percent_of_heat": 5.1}, {"branch": 3, "at": "q = (0, 1/5, 1/5)", "equivalent_wavevectors": 6, "frequency_cm-1": 55, "speed_km_per_s": 5.4, "lifetime_ps": 18, "percent_of_heat": 3.9}, {"branch": 3, "at": "q = (1/5, 0, 1/5)", "equivalent_wavevectors": 6, "frequency_cm-1": 55, "speed_km_per_s": 5.4, "lifetime_ps": 14, "percent_of_heat": 3.2}, {"branch": 2, "at": "q = (1/5, 0, 1/5)", "equivalent_wavevectors": 6, "frequency_cm-1": 31, "speed_km_per_s": 3.0, "lifetime_ps": 45, "percent_of_heat": 3.2}, {"branch": 1, "at": "q = (0, 0, 1/5)", "equivalent_wavevectors": 2, "frequency_cm-1": 17, "speed_km_per_s": 2.9, "lifetime_ps": 130, "percent_of_heat": 2.5}, {"branch": 2, "at": "q = (0, 0, 1/5)", "equivalent_wavevectors": 2, "frequency_cm-1": 17, "speed_km_per_s": 2.9, "lifetime_ps": 130, "percent_of_heat": 2.5}], "heat_capacity_weighted_anharmonic_linewidth_percent_of_frequency": 3.8, "cubic_forces_at_classical_thermal_displacements_percent_of_harmonic": 20, "four_phonon_percent_of_heat_carrying_phonons_scattering": 6, "tunnelling_percent_of_conductivity": 11}, "ground_state": {"method": "r²SCAN", "program": "dft", "energy_above_hull_meV_per_atom": 15, "magnetic_order": "antiferromagnetic"}, "notes_on_the_results": {"notes": ["The conductivity would be 5% higher without four-phonon scattering, and unchanged in the relaxation-time approximation.", "Our own correction for the longest sound waves, which phono3py's mesh samples poorly, gives 15% of the conductivity.", "Tunnelling isn't calculated again for the mean values without four-phonon scattering, with one isotope of each element and in grains, but is held at 0.54 W/(m K).", "By the fitted force constants, the lowest optical mode at Γ is 77 cm⁻¹, with 76% of its kinetic energy on Gd, 13% on Y (12% on Y1) and 12% on O; and the lowest mode of the waves that double the cell, at q = (1/2, 0, 1/2), is 58 cm⁻¹, with 75% of its kinetic energy on Gd, 14% on Y (14% on Y2) and 11% on O.", "A separate calculation of its harmonic spectrum, by frozen waves, found no imaginary mode at its own wavevectors."]}, "run_times": {"this_property": ["Drawing of randomly displaced supercells: 3 s on 4 vCPUs (Intel Xeon).", "r²SCAN single point, 68 runs (spin-polarised): from 18 s (60 atoms, 4 k-points) to 2.0 min (100 atoms, 4 k-points) on 16 vCPUs, summing to 48 min.", "r²SCAN single point (100 atoms, 2×2×2 k-mesh, spin-polarised): 4.9 min on 4 vCPUs (Intel Xeon 6975P-C).", "r²SCAN single point, 5 runs (100 atoms, 4 k-points, spin-polarised): 4 s each on one H100 GPU, summing to 19 s.", "PBEsol single point (20 atoms, 32 k-points, spin-polarised): 21 s on 4 vCPUs (AMD EPYC).", "PBEsol single point (20 atoms, 128 k-points, spin-polarised): 12 s on 16 vCPUs (AMD EPYC).", "PBEsol relaxation (20 atoms, 32 k-points, spin-polarised, 5 steps): 10 s on 16 vCPUs (AMD EPYC).", "PBEsol single point with band energies, 2 runs (20 atoms, 128 k-points, spin-polarised): 19 s (bands at 10 k-points) and 38 s (bands at 55 k-points) on 16 vCPUs (AMD EPYC).", "PBEsol DFPT permittivity and Born charges with their ground state (20 atoms, 32 k-points, 144-point k-mesh for the field's response in a reduced basis, spin-polarised): 4.2 min on 16 vCPUs (AMD EPYC).", "phono3py and FourPhonon, phonon Boltzmann transport with three-phonon scattering and randomly sampled four-phonon processes, after a fit of force constants to given forces (20 atoms, 375 three-phonon q-points): 4.2 min on 16 vCPUs (Intel Xeon).", "Together these used 16 vCPU-hours and 19 s of an H100."]}}